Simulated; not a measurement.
{"formula": "Cs2KCeF6", "space_group": "Fm-3m", "property": "magnetic ground state among collinear orders", "method": {"name": "r²SCAN+U (U = 1 eV on Ce)", "program": "dft", "known_error": "On oxides and halides of Ce and uranium we have tested it on only two measured magnets, which are too few to give its error."}, "notes": ["The moments are spins alone, and a site's is that within a sphere whose radius is about 0.4 of its atom's shortest bond.", "The electrons with a U may settle in several states, and this is the lowest that a search found in this cell. The moment on Ce is the spin alone, without the orbital moment, which opposes the spin and is usually larger.", "In our tests on UO₂, CeO₂ and CeF₃, the gap in r²SCAN+U was about 1 to 3 eV too narrow (against the measured gaps in Chen and Kaltsoyannis, J. Phys. Chem. C 126, 11426, 2022; Lukens et al., Chemical Science, 2023; and Itoh et al., Journal of Luminescence, 2009)."], "caution": "Some of these results are doubtful; see the notes after them.", "structure": {"cell": {"a": 9.658}, "sites": [["Cs", "8c", 0.25, 0.25, 0.25], ["K", "4a", 0, 0, 0], ["Ce", "4b", 0.5, 0.5, 0.5], ["F", "24e", 0.2633, 0, 0]], "relaxed_in": "r²SCAN+U (U = 1 eV on Ce)", "starting_structure": "a calculated one from the Materials Project"}, "values": {"magnetic_order": "ferromagnetic", "kind_of_order_is_decided_in_this_method": false, "net_moment_μB_per_formula_unit": 1.0, "magnetisation_T": 0.052, "site_moments_μB": {"Ce": 0.93}, "list_of_orders": [{"order": "spins opposed in half of the Ce–Ce pairs at 6.83 Å", "energy_meV_per_magnetic_atom": -0.2}, {"order": "spins opposed in 2/3 of the Ce–Ce pairs at 6.83 Å", "energy_meV_per_magnetic_atom": -0.1}, {"order": "parallel spins", "energy_meV_per_magnetic_atom": 0}, {"order": "no moments", "energy_meV_per_magnetic_atom": 963}]}, "ground_state": {"method": "r²SCAN+U", "program": "dft", "energy_above_hull_meV_per_atom": 12}, "notes_on_the_results": {"notes": ["By their coarse meshes of k-points, the list's energies can be several meV off.", "The lowest orders that were compared lie within 1 meV per magnetic atom of each other, so in this method the crystal would order only below about 10 K, if at all, unless other pairs of spins couple more strongly.", "Another structure of this formula, one from Alexandria in space group P-1, lies 10 meV per atom below the crystal.", "The magnetic order is undecided, since the lowest states are too close to rank with confidence. One of them has opposed spins and no net moment, and the values are for another.", "This is the lowest state found from four collinear starts. The list's distances and energies, per Ce, are from rougher runs with fewer k-points, on the structure relaxed from parallel spins. With the full k-points, and relaxed only where that promised a gain, the best other state lies within 0.1 meV per Ce of it. In the list, the state at +963 is a metal."]}}